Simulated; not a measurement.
{"formula": "Mg30NiAlO32", "space_group": "P4/mmm", "property": "Bader charges", "method": {"name": "r²SCAN+U (U = 2.4 eV on Ni), with Bader's analysis of the density", "program": "our DFT code", "known_error": "In our tests on over 100 crystals, our DFT code's and VASP's mean charges of an element differed by 0.01 e in the median, and by about 0.3 e at most, in perchlorates, where our DFT code's match a calculation with all the electrons."}, "notes": ["Sites are numbered by element in the order of the structure's list, and are given only where an element's atoms differ by 0.05 e or more.", "A Bader charge is not an oxidation state: in a salt it's usually smaller, and in an alloy it also counts how the atoms share the space.", "Our own script averages the atoms' charges, and gives any maximum of the density on a bond between two like atoms of a non-metal or metalloid to those atoms.", "The remaining notes are on the crystal's structure and ground state.", "In our tests on oxides, the gap in r²SCAN with a U missed measured ones by 0.5 eV on average, and was about as often too wide as too narrow.", "r²SCAN+U can choose the wrong magnetic order, or give one to a crystal that really has none."], "caution": "The crystal's structure or ground state is in some doubt; see the notes after the results.", "values": {"mean_charges_e": {"Mg": 1.74, "Ni": 0.65, "Al": 2.58, "O": -1.74}, "charges_of_unlike_sites_e": {"O1": -1.69, "O2": -1.75, "O3": -1.74, "O4": -1.74, "O5": -1.7, "O6": -1.74, "O7": -1.75, "O8": -1.74}, "mean_basin_volumes_Å3": {"Mg": 4.5, "Ni": 10.7, "Al": 3.3, "O": 13.9}}, "structure": {"cell": {"a": 8.423, "c": 8.372}, "sites": [["Mg", "1a", 0, 0, 0], ["Mg", "1c", 0.5, 0.5, 0], ["Mg", "2e", 0, 0.5, 0.5], ["Mg", "2f", 0, 0.5, 0], ["Mg", "4j", 0.2488, 0.2488, 0], ["Mg", "4k", 0.2461, 0.2461, 0.5], ["Mg", "8s", 0.2476, 0, 0.2529], ["Mg", "8t", 0.2485, 0.5, 0.25], ["Ni", "1b", 0, 0, 0.5], ["Al", "1d", 0.5, 0.5, 0.5], ["O", "2g", 0, 0, 0.2439], ["O", "2h", 0.5, 0.5, 0.2632], ["O", "4i", 0, 0.5, 0.2494], ["O", "4l", 0.2514, 0, 0], ["O", "4m", 0.2677, 0, 0.5], ["O", "4n", 0.2531, 0.5, 0], ["O", "4o", 0.2676, 0.5, 0.5], ["O", "8r", 0.2505, 0.2505, 0.2505]], "relaxed_in": "r²SCAN+U (U = 2.4 eV on Ni)", "starting_structure": "a calculated one from the Materials Project"}, "ground_state": {"method": "r²SCAN+U", "program": "our DFT code", "energy_above_hull_meV_per_atom": 42, "magnetic_order": "ferromagnetic", "kind_of_order_is_decided_in_this_method": false}, "notes_on_the_results": {"notes": ["The remaining notes are on the crystal's structure and ground state.", "The lowest calculated mixture of competing phases rests on the fitted energy of Ni, with which that metal's compounds are usually off by 0.1 eV for each of its atoms, and seldom by over 0.3. Alloys and other metal-rich compounds of Ni are left out in r²SCAN+U, and one of them might lower the mixture.", "The magnetic order is undecided, since the lowest states are too close to rank with confidence. The spins lie 8.4 Å or more apart and hardly couple, so they would be paramagnetic at all but the lowest temperatures."]}, "run_times": {"this_property": ["Our DFT code, r²SCAN+U single point with Bader charges (64 atoms, 150 k-points, spin-polarised): 3.7 min on 16 vCPUs (Intel Xeon)."]}}